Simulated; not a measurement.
{"formula": "WAl4", "space_group": "Cm", "property": "relaxed structure and ground state", "method": {"name": "r²SCAN+D3", "program": "dft", "in_general": "The crystal is relaxed with density functional theory in a plane-wave PAW code, using r²SCAN+D3, with spin. That is r²SCAN, a meta-GGA functional, with the D3(BJ) correction for dispersion forces. DFT starts from a learned potential's guess (PET-MAD or PET-OMat) where that lies near the starting structure, and from the starting structure too where the guess goes far. A few collinear magnetic orders are tried wherever a moment survives, and the relaxation keeps the starting symmetry unless such an order lowers it. All this is at 0 K, for perfectly ordered crystals, without zero-point energy, spin–orbit coupling or a Hubbard U. D3 adds an attraction between pairs of atoms, whose strength goes by their elements and their numbers of neighbours. It is used with Becke–Johnson damping and without its three-body term. D4 has one, but its pair terms differ too, since they depend on charges and have other fitted numbers. In the binding between layers, chains or molecules, that difference outweighed the triples in about half of 38 crystals that we compared. For some elements the pairs' strength can change abruptly with the number of neighbours, which put steps of up to 75 meV per atom in the energies of their measured crystals as we scaled the cells. Such steps turned up with Cr, Mn, Fe, Co, Ni, Ge, Mo, Tc, Ru, Pd, In, Sn, W, Re, Tl and Pb, though seldom with some of them."}, "notes": ["The dispersion term of r²SCAN+D3 can change abruptly with an atom's number of neighbours. As we scaled measured crystals' cells, this put steps of up to 8 meV per atom in the energies of some with W. We didn't check this crystal or its elements' references for such a step. One could make its cell and energy wrong."], "structure": {"cell": {"a": 5.216, "b": 17.6, "c": 5.17, "beta": 99.64}, "sites": [["W", "2a", 0, 0, 0], ["W", "4b", 0.1621, 0.3635, 0.6651], ["Al", "2a", 0.486, 0, 0.8398], ["Al", "2a", 0.8443, 0, 0.4788], ["Al", "4b", 0.1755, 0.1183, 0.776], ["Al", "4b", 0.2965, 0.2334, 0.4144], ["Al", "4b", 0.3204, 0.3746, 0.1893], ["Al", "4b", 0.3388, 0.077, 0.3014], ["Al", "4b", 0.4682, 0.2494, 0.9234]], "relaxed_in": "r²SCAN+D3", "starting_structure": "a calculated one from the Materials Project", "before_relaxation": {"space_group": "Cm", "cell": {"a": 5.238, "b": 17.684, "c": 5.199, "beta": 99.7}, "sites": [["W", "2a", 0, 0, 0], ["W", "4b", 0.1607, 0.3634, 0.6632], ["Al", "2a", 0.486, 0, 0.8409], ["Al", "2a", 0.8436, 0, 0.4792], ["Al", "4b", 0.1753, 0.1183, 0.7773], ["Al", "4b", 0.2987, 0.2342, 0.4128], ["Al", "4b", 0.3148, 0.3754, 0.1868], ["Al", "4b", 0.3345, 0.077, 0.3039], ["Al", "4b", 0.4672, 0.2497, 0.9216]]}}, "values": {"volume_Å3_per_atom": 15.6, "density_g_per_cm3": 6.21, "formation_energy_eV_per_atom": -0.151, "band_gap_eV": 0.0, "magnetic_order": "none"}, "notes_on_the_results": {"notes": ["Relaxed WAl₄: space group Cm, 15 atoms in the primitive cell, 15.60 Å³ per atom, 6.21 g/cm³", "Neighbours: W1 has 10 Al at 2.54 to 2.80 Å and 2 W at 3.29 Å. W2 has 11 Al at 2.53 to 2.81 Å and 1 W at 3.29 Å. Al1 and Al2 have 9 Al at 2.62 to 3.18 Å and 4 W at 2.67 to 2.81 Å. Al3 has 3 W (1 at 2.62, 1 at 2.66 and 1 at 2.71 Å) and 9 Al at 2.62 to 3.28 Å. Al4 has 9 Al at 2.65 to 3.19 Å and 2 W at 2.72 and 2.78 Å. Al5 has 3 W (1 at 2.65, 1 at 2.70 and 1 at 2.73 Å) and 10 Al at 2.66 to 3.28 Å. Al6 has 2 W at 2.53 and 2.54 Å and 10 Al at 2.71 to 3.18 Å [distorted icosahedron]. Al7 has 9 Al at 2.61 to 3.03 Å and 2 W at 2.68 and 2.77 Å.", "Formation energy: −0.151 eV per atom, from bcc W (space group Im-3m) and fcc Al (space group Fm-3m).", "Magnetism: no moments. No lower state came from starting with parallel or opposed spins.", "Band gap (r²SCAN+D3): none, so it is a metal. The density of states at the Fermi level, averaged over about 0.1 eV, is 0.32 per eV per atom."]}, "run_times": {"this_calculation": ["r²SCAN+D3 single point, 4 runs (15 atoms): from 11 s (162 k-points, light settings) to 16 s (40 k-points, spin-polarised) on 4 vCPUs (AMD EPYC), summing to 55 s.", "r²SCAN+D3 single point, 9 runs: from 8 s (15 atoms, 162 k-points, spin-polarised, light settings) to 49 s (30 atoms, 96 k-points, spin-polarised, light settings) on 16 vCPUs, summing to 2.6 min.", "r²SCAN+D3 relaxation (15 atoms, 216 k-points, 6 steps): 18 s on 16 vCPUs (Intel Xeon).", "r²SCAN+D3 single point with band energies (15 atoms, 224 k-points, bands at 346 k-points): 21 s on 16 vCPUs (Intel Xeon).", "s-dftd3, D3 dispersion energies at several volumes (15 atoms): 1 s on 4 vCPUs (Intel Xeon).", "Together these used 55 vCPU-minutes."]}}